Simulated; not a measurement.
{"formula": "Y4CBi2", "space_group": "I4/mmm", "property": "orbital make-up of the electronic states", "method": {"name": "r²SCAN+rVV10, with Löwdin's projections of the states", "program": "our DFT code", "known_error": "In our tests on 61 crystals, our DFT code and VASP agreed within 0.05 eV on a centre and 1 point on a share nine times in ten, but another choice of orbitals often changes a share by 10 to 60% of itself, and typically moves a centre by 0.1 eV, or by 0.3 for an early metal's d and 0.7 for a metal's p."}, "notes": ["Our DFT code projects the states on free atoms' orbitals, made orthogonal by Löwdin's method, and our own script averages over energy, so counts and shares are approximate.", "A shell's centre is the mean energy of the middle 80% of its filled states, over all its element's atoms, and its marks are the means around their 10% and 90% points. Its count includes its share of the bonds, so a formally empty shell has one too.", "Energies are from the Fermi level, and states are counted down to −17 eV. A shell may have gaps between its marks, so its centre is a mean and needn't be a level. Weight in a distant band can pull a mark far out, and the centre too.", "Densities of states are of both spins, and are converged to about 5%, except beside narrow peaks and in dips. Those at the Fermi level are averaged over about 0.1 eV, so beside a steep edge they take in its tail.", "The rest of the states lies in shells that aren't named, such as most elements' outer s, or in no orbital, as between the atoms. Most metals' empty p shells aren't projected on, so their neighbours' counts and shares take in part of that weight.", "The d shell of Y is wide enough to take in part of the neighbours' states, so its weight in the filled states and at the Fermi level can be too high.", "These states are calculated without spin–orbit coupling, which would split Bi 6p."], "caution": "The crystal's structure or ground state is in some doubt; see the notes after the results.", "values": {"filled_shells": {"Y 4d": {"electrons_per_atom": 2.0, "centre_eV": null, "lower_mark_eV": null, "upper_mark_eV": -0.2}, "C 2p": {"electrons_per_atom": 3.3, "centre_eV": -2.79, "lower_mark_eV": -4.3, "upper_mark_eV": -1.8}, "Bi 6s": {"electrons_per_atom": 1.6, "centre_eV": -11.65, "lower_mark_eV": -11.9, "upper_mark_eV": -11.1}, "Bi 6p": {"electrons_per_atom": 3.8, "centre_eV": -3.23, "lower_mark_eV": -4.5, "upper_mark_eV": -2.4}}, "states_at_the_fermi_level_per_eV_per_atom": 0.75, "mean_states_per_eV_per_atom_in_ranges_from_the_fermi_level": {"−1.5 to 0 eV": 0.22, "−0.3 to 0 eV": 0.6, "0 to 0.3 eV": 0.84, "0 to 1.5 eV": 0.89}, "shares_at_the_fermi_level_percent": {"Y 4d": 88, "Bi 6p": 3, "C 2p": 2, "Bi 6s": 1, "the rest": 6}, "states_at_the_fermi_level_per_eV_per_atom_of_its_element": {"Y 4d": 1.16, "C 2p": 0.12, "Bi 6s": 0.013, "Bi 6p": 0.09}}, "structure": {"cell": {"a": 4.815, "c": 15.924}, "sites": [["Y", "4c", 0, 0.5, 0], ["Y", "4e", 0, 0, 0.1554], ["C", "2a", 0, 0, 0], ["Bi", "4e", 0, 0, 0.3561]], "relaxed_in": "r²SCAN+rVV10", "starting_structure": "a calculated one from the Open Quantum Materials Database"}, "ground_state": {"method": "r²SCAN+rVV10", "program": "our DFT code", "energy_above_hull_meV_per_atom": 6, "magnetic_order": "ferromagnetic", "kind_of_order_is_decided_in_this_method": false}, "notes_on_the_results": {"notes": ["Part of Y 4d lies far down, among the s bands, which pull its lower mark down to −8.0 eV, and can pull its centre too, which comes out at −2.71 eV, so neither is given as a value.", "Within 1.5 eV of the Fermi level the density of states, per eV and atom and averaged over about 0.1 eV, is highest (1.26) at +1.35 eV. Within 1.5 eV of the Fermi level it is lowest (0.042) at −0.90 eV.", "The remaining notes are on the crystal's structure and ground state.", "The magnetic order is undecided, since the lowest states are too close to rank with confidence. DFT often gives a metal weak moments that the real one lacks, so this one's may not be real."]}, "run_times": {"this_property": ["Our DFT code, r²SCAN+rVV10 single point with density of states, 3 runs (7 atoms, 14×14×14 k-mesh for the density of states, spin-polarised): from 61 s (8×8×8 k-mesh) to 68 s (12×12×12 k-mesh) on 16 vCPUs (AMD EPYC), summing to 3.2 min."]}}